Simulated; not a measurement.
{"formula": "RhOF", "space_group": "P2_1", "property": "electric field gradients and quadrupole couplings", "method": {"name": "r²SCAN", "program": "dft", "known_error": "In our tests on 74 crystals, none a known magnet or with a U, 83 quadrupole couplings lay typically 10% from the measured ones, but small ones can be far off, and in four salts with nearly degenerate d orbitals Fe's Mössbauer splittings were mostly 1.6 to 3 times too large."}, "notes": ["The gradients are for atoms at rest. Vzz is the tensor's principal value of largest size. A coupling is the size of eQVzz/h, for the isotope's tabulated quadrupole moment Q (Stone, IAEA, INDC(NDS)-0833, 2021). A site's number counts its element's sites in the structure's order.", "The gradients are those of the magnetic state, whose order, uneven filling of the orbitals or slight distortion can give a site a gradient or an asymmetry that the structure's symmetry forbids. Where it makes a site's atoms differ, the largest is given. An NQR line leaves out the hyperfine field of that order, which would split it.", "The remaining notes are on the crystal's structure and ground state.", "r²SCAN can choose the wrong magnetic order, or give one to a crystal that really has none."], "caution": "Some of these results are doubtful; see the notes after them.", "values": {"sites": {"Rh1": {"Vzz_1e21_V_per_m2": -9.82, "asymmetry": 0.81}, "Rh2": {"Vzz_1e21_V_per_m2": 8.49, "asymmetry": 0.52}, "O1": {"Vzz_1e21_V_per_m2": -9.78, "asymmetry": 0.28, "Vzz_axis": "at 87° to its shortest bond (to Rh)", "isotope": "17O", "quadrupole_coupling_size_MHz": 6.06, "highest_NQR_line_MHz": 1.79}, "O2": {"Vzz_1e21_V_per_m2": -11.6, "asymmetry": 0.37, "Vzz_axis": "at 85° to its shortest bond (to Rh)", "isotope": "17O", "quadrupole_coupling_size_MHz": 7.19, "highest_NQR_line_MHz": 2.1}, "F1": {"Vzz_1e21_V_per_m2": 13.7, "asymmetry": 1.0}, "F2": {"Vzz_1e21_V_per_m2": 13.5, "asymmetry": 0.8}}}, "structure": {"cell": {"a": 4.6, "b": 4.698, "c": 6.437, "beta": 93.01}, "sites": [["Rh", "2a", 0.2162, 0, 0.1266], ["Rh", "2a", 0.2793, 0.9336, 0.6228], ["O", "2a", 0.0666, 0.8007, 0.8737], ["O", "2a", 0.4441, 0.1196, 0.3724], ["F", "2a", 0.0215, 0.7553, 0.3945], ["F", "2a", 0.4955, 0.6407, 0.146]], "relaxed_in": "r²SCAN", "starting_structure": "a calculated one from the Open Quantum Materials Database"}, "ground_state": {"method": "r²SCAN", "program": "dft", "energy_above_hull_meV_per_atom": 96, "magnetic_order": "antiferromagnetic", "kind_of_order_is_decided_in_this_method": false}, "notes_on_the_results": {"notes": ["By Löwdin's projections, O1's p orbital along the axis of Vzz holds 1.77 electrons, and the two across it 1.55 each on average; O2's p orbital along the axis of Vzz holds 1.79 electrons, and the two across it 1.52 each on average. These counts move charge from anions to cations, so they compare only between sites with like neighbours, and to about 0.03 electron. In our tests such counts followed large changes of a gradient, but not always those of about 10%.", "Where the asymmetry is near 1, Vzz's sign and axis say little.", "The remaining notes are on the crystal's structure and ground state.", "The crystal's relaxation began in space group P4_12_12 with 12 atoms in the primitive cell, and didn't keep that symmetry.", "Against the structure on which the magnetic orders were first compared, the lowest one's relaxation strains the crystal by up to 3.1% and shifts atoms by up to 0.27 Å.", "Without a U, the gap in r²SCAN of a compound with moments on an open d shell can be several times too narrow.", "The ground state leaves out spin–orbit coupling, which is strong on Rh, and can change or remove the moments, and with them the order and any gap."]}, "run_times": {"this_property": ["r²SCAN single point with electric field gradients (24 atoms, 400 k-points, spin-polarised): 86 s on 16 vCPUs (AMD EPYC).", "r²SCAN single point (24 atoms, 400 k-points, spin-polarised): 2.0 min on 16 vCPUs (AMD EPYC).", "Together these used 54 vCPU-minutes."]}}